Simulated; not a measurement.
{"formula": "LiTaTeO6", "space_group": "R3", "property": "relaxed structure and formation energy", "method": {"name": "r²SCAN", "program": "our DFT code", "known_error": "On oxides and halides in our tests, it missed measured formation enthalpies by 0.07 eV per atom and volumes by 1% on average. Its competing phases and elements may have used any of our builds. Put on one zero, their energies agreed within 0.13 meV per atom in nine of ten, but about one magnetic run in fifty ended in another state."}, "notes": ["A learned potential took the relaxation's first steps, and DFT finished it. No distortion of lower symmetry was looked for, except any that an order of spins or orbitals brings, so the crystal may be unstable against one.", "The values with spin–orbit coupling rest on a further run, with no atom moved. All the others leave it out. In our tests on six compounds, our DFT code and VASP differed by 0.01 eV per atom on average in the coupling's effect on the formation energy.", "The hull is built from a list of measured and predicted phases of these elements, in the same method. Most of those were relaxed by a learned potential and then loosely by DFT, which in a few left the potential's cell as it was.", "In our tests the cohesive energies of 22 transition metals missed by 0.4 eV per atom on average, and a compound carries its elements' errors in proportion.", "A label such as O1 counts that element's sites, in the structure's order.", "The formation energy is relative to bcc Li, bcc Ta, trigonal Te and O₂ molecules.", "Our list of phases has no other structure of this formula, so none was compared.", "In a wide-gap oxide of Ti, V, Nb, Ta, Mo or W, the gap in r²SCAN is typically 0 to 15% below the measured edge of absorption, by our tests."], "structure": {"cell": {"a": 5.124, "c": 13.428}, "sites": [["Li", "3a", 0, 0, 0], ["Ta", "3a", 0, 0, 0.28], ["Te", "3a", 0, 0, 0.7807], ["O", "9b", 0.0137, 0.4064, 0.536], ["O", "9b", 0.0458, 0.7065, 0.3691]], "relaxed_in": "r²SCAN", "before_relaxation": {"source": "a calculated one, made by putting other elements into a structure from the Materials Project or the Crystallography Open Database and relaxing it with the learned potential PET-OMat", "space_group": "R3", "cell": {"a": 5.21, "c": 13.498}, "sites": [["Li", "3a", 0, 0, 0], ["Ta", "3a", 0, 0, 0.2756], ["Te", "3a", 0, 0, 0.7762], ["O", "9b", 0.0123, 0.4094, 0.5314], ["O", "9b", 0.048, 0.7089, 0.3637]]}}, "values": {"formation_energy_eV_per_atom": -2.084, "energy_above_hull_meV_per_atom": 0, "cohesive_energy_eV_per_atom": 5.29, "band_gap_eV": 3.24, "gap_is_direct": false, "least_direct_gap_eV": 3.55, "density_g_per_cm3": 6.71, "volume_Å3_per_atom": 11.31, "magnetic_order": "none", "formation_energy_with_spin_orbit_eV_per_atom": -2.074, "band_gap_with_spin_orbit_eV": 3.24, "least_direct_gap_with_spin_orbit_eV": 3.55, "dimensions_of_bonding": 3, "is_polar": true, "nearest_neighbours_Å": {"Te–O": 1.9, "Ta–O": 1.93, "Li–O": 1.99}, "neighbours": {"Li": "6 O (3 at 1.99 and 3 at 2.31 Å) [LiO₆ octahedron, uneven bonds, angles 69 to 114°]", "Ta": "6 O (3 at 1.93 and 3 at 2.02 Å) [TaO₆ octahedron, angles 86 to 94°]", "Te": "6 O (3 at 1.90 and 3 at 1.92 Å) [TeO₆ octahedron, angles 86 to 93°]", "O1": "1 Te at 1.92 Å, 1 Ta at 1.93 Å (Te–O–Ta 148°) and 1 Li at 2.31 Å", "O2": "1 Te at 1.90 Å, 1 Li at 1.99 Å and 1 Ta at 2.02 Å"}, "shortest_distances_of_other_pairs_Å": {"Li–Ta": 3.04}, "lowest_mixture_of_other_formulas": [{"formula": "LiTaTe3O12", "space_group": "P1", "share_of_atoms": 0.472, "formation_energy_eV_per_atom": -1.537, "structure_is_by_analogy": true}, {"formula": "LiTa3O8", "space_group": "C2/c", "share_of_atoms": 0.333, "formation_energy_eV_per_atom": -3.04, "structure_is_from": "the Materials Project"}, {"formula": "Li2TeO4", "space_group": "P4_122", "share_of_atoms": 0.194, "formation_energy_eV_per_atom": -1.68, "structure_is_from": "the Materials Project"}], "energy_above_that_mixture_meV_per_atom": -18}, "notes_on_the_results": {"notes": ["Through its 6 O, Li shares a face with 1 Te, edges with 3 Ta, and corners with 3 Te. Through its 6 O, Ta shares edges with 3 Li, and corners with 6 Te. Through its 6 O, Te shares a face with 1 Li, and corners with 3 Li and 6 Ta.", "The relaxed crystal is itself among the listed phases, one from our own calculations.", "No moments survive from a start with parallel spins.", "The band gap is indirect, from a point near k = (0.09, 0.05, 0.17) to the zone-boundary point k = (0, 0.5, 1). The least direct gap lies at the zone-boundary point k = (0, 0.5, 1). Here k is in the reciprocal axes of the conventional cell."]}, "run_times": {"relaxation_and_ground_state": ["Our DFT code, r²SCAN single point, 2 runs (9 atoms): 8 s (98 k-points, spin-polarised) and 10 s (432 k-points) on 4 vCPUs (Intel Xeon).", "Our DFT code, r²SCAN relaxation (9 atoms, 98 k-points, 7 steps): 18 s on 4 vCPUs (Intel Xeon Platinum 8375C).", "Our DFT code, r²SCAN single point with band energies, 3 runs (9 atoms, 98 k-points): from 5 s (bands at 15 k-points) to 17 s (bands at 91 k-points) on 4 vCPUs, summing to 31 s.", "Our DFT code, r²SCAN single point (9 atoms, 4×4×4 k-mesh): 7 s on 4 vCPUs (Intel Xeon Platinum 8259CL).", "Our DFT code, r²SCAN+SOC single point with band energies (9 atoms, 4×4×4 k-mesh, bands at 11 k-points): 18 s on 4 vCPUs (Intel Xeon Platinum 8124M).", "Together these used 6.1 vCPU-minutes."]}}